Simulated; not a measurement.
{"material": "amorphous In₅₆Al₂₄Zn₂₀ oxide", "nominal_atomic_percent": {"Al": 10.0, "In": 23.33, "O": 58.33, "Zn": 8.33}, "how_its_cells_were_made": "The learned potential PET-MAD-S 1.6 cooled 6 melts of about 100 atoms (starting temperature 3100 to 3600 K) at 69 to 79 K/ps, with its pressure corrected to DFT's, to 45% of their starting temperature, and then to 300 K in a few ps. VASP, in r²SCAN+rVV10 without spin, then relaxed each glass's atoms and volume at 0 K. Springs kept the hot anions from pairing. So fast a quench leaves more disorder than a real glass has, and the composition may really crystallise or unmix.", "cell": "Number 4 of 6. One cell's values scatter about the glass's.", "atoms_in_the_cell": {"Al": 10, "In": 24, "O": 59, "Zn": 8}, "structure": {"method": "A learned potential's quench, last relaxed in r²SCAN+rVV10 by our DFT code.", "cubic_cell_side_angstrom": 10.87, "positions_angstrom": {"Al": [[3.68, 0.37, 10.04], [10.44, 1.9, 7.03], [10.37, 7.82, 7.32], [9.98, 5.92, 3.33], [7.29, 7.56, 4.44], [0.61, 4.16, 5.55], [6.35, 9.35, 0.63], [1.77, 8.77, 5.32], [0.66, 1.0, 9.45], [1.78, 8.9, 9.7]], "In": [[7.87, 10.27, 6.35], [2.57, 0.51, 6.41], [8.64, 5.5, 0.38], [10.65, 0.76, 4.25], [5.48, 5.57, 2.19], [7.4, 7.45, 8.08], [2.25, 5.79, 3.15], [7.01, 0.11, 3.3], [2.96, 3.62, 10.74], [4.32, 8.37, 2.77], [4.88, 2.35, 4.26], [8.07, 3.23, 2.78], [1.21, 8.74, 2.26], [0.07, 3.31, 0.95], [9.45, 9.03, 9.85], [5.89, 4.41, 9.19], [5.59, 5.23, 5.54], [8.28, 2.36, 9.56], [4.2, 6.84, 10.57], [2.69, 5.14, 7.86], [6.12, 10.62, 8.79], [4.33, 8.04, 7.4], [7.58, 2.45, 6.18], [9.66, 0.51, 1.42]], "O": [[7.18, 4.71, 1.57], [1.29, 2.38, 10.38], [9.7, 4.57, 2.22], [7.48, 0.95, 7.85], [7.88, 10.0, 1.42], [2.96, 9.58, 1.69], [4.2, 0.6, 8.34], [8.59, 7.01, 3.38], [8.95, 2.38, 0.7], [6.14, 9.08, 7.28], [5.11, 10.28, 10.56], [3.85, 3.68, 8.75], [9.34, 6.4, 7.73], [6.05, 3.74, 7.07], [9.22, 7.49, 0.4], [2.04, 10.64, 9.86], [3.06, 9.3, 6.41], [1.34, 10.44, 4.88], [3.7, 2.16, 5.99], [5.74, 7.69, 0.93], [1.97, 4.31, 4.47], [0.99, 0.9, 7.67], [7.47, 4.0, 4.71], [1.93, 4.15, 1.67], [9.24, 3.48, 6.97], [3.62, 6.56, 1.83], [4.72, 4.43, 3.83], [0.47, 7.84, 5.93], [4.86, 4.62, 0.26], [5.47, 10.06, 2.31], [3.85, 1.67, 0.37], [1.24, 8.1, 0.28], [8.77, 1.26, 3.29], [8.95, 8.93, 7.57], [0.37, 8.4, 8.75], [10.11, 2.03, 8.8], [7.98, 4.54, 9.47], [7.33, 9.1, 9.83], [3.93, 6.18, 6.54], [6.26, 2.3, 9.84], [7.21, 6.61, 5.98], [9.36, 0.82, 6.0], [3.29, 1.47, 3.37], [0.85, 4.61, 7.26], [0.4, 1.73, 2.43], [10.52, 4.92, 10.39], [10.35, 9.78, 2.67], [5.71, 7.08, 3.81], [2.51, 7.92, 3.93], [6.41, 1.02, 5.16], [0.42, 2.42, 5.51], [6.22, 2.09, 2.52], [0.45, 6.73, 2.55], [10.32, 10.8, 10.39], [7.57, 9.28, 4.56], [2.47, 5.67, 9.91], [3.35, 8.23, 9.23], [5.66, 6.54, 8.84], [10.25, 5.22, 4.88]], "Zn": [[3.75, 0.39, 1.94], [1.96, 2.76, 3.19], [10.06, 4.65, 8.47], [8.96, 8.46, 2.11], [0.81, 6.33, 10.83], [5.65, 2.47, 0.76], [4.66, 2.35, 7.61], [8.71, 5.21, 6.03]]}}, "density": {"method": "The volume that VASP's r²SCAN+rVV10 gave after the learned potential's quench.", "known_error": "It was 4% from the measured density (root mean square) in 45 oxide glasses and dense films.", "g_per_cm3": 5.81}, "thermal_conductivity": {"method": "Calculated by the harmonic theory of Allen and Feldman, in r²SCAN+rVV10 without spin, by our plane-wave PAW DFT code. That relaxed the cell's atoms again at its volume, to 0.003 eV/Å, and found its force constants by perturbation theory, at 500 eV and Γ. They were interpolated to 4×4×4 wavevectors, with the long-ranged forces of the Born charges. A mode's diffusivity sums its couplings to the others by the heat flux, and we gave that sum's delta function a Gaussian's standard deviation of 1.1 meV, which is four spacings of the lower half of the modes. The modes have Bose–Einstein statistics, and the structure is frozen at every temperature. Anharmonicity, the long free paths of sound waves, any electrons' heat and a film's interfaces are left out.", "known_error": "It usually reads low, and it failed its check on films. For about 55 bulk oxide glasses at room temperature, it gave a median 0.8 of the measured value, and 0.65 to 1.1 for eight in ten. About a quarter of those were measured as diffusivities, which we multiplied by our own heat capacities. For 19 oxide and nitride films the median was 0.8 too, but that range was 0.5 to 1.6, and it predicted the changes between one laboratory's films no better than assuming none. In–Zn and In–Ga–Zn oxides read 0.45 to 0.75, and no oxide of Hf or Zr could be checked. Other temperatures are nearly unchecked, and the cold values can be much lower still, as Si₃N₄'s was at 100 K.", "at_300_k_w_per_m_k": 0.754, "along_x_y_and_z_at_300_k_w_per_m_k": [0.776, 0.75, 0.738], "by_temperature_w_per_m_k": {"100 K": 0.412, "150 K": 0.547, "200 K": 0.642, "250 K": 0.708, "300 K": 0.754, "400 K": 0.81, "500 K": 0.841, "600 K": 0.859}}, "dielectric_response": {"method": "Perturbation theory in r²SCAN+rVV10 by our DFT code, on a shifted 2×2×2 mesh, with the ions' part from the harmonic modes at Γ. One soft mode can dominate that part in a cell.", "known_error": "These weren't themselves checked against measurements. In 356 oxide cells both constants were a median 2% above those of a method in VASP, whose static constant erred by about 25% against measured oxides. That one was 1.6 to 1.8 times too high for five of nine films with much La or Zr, and only 0.4 to 0.6 of the four highest measured constants, those of Nb₂O₅, SrTa₂O₆, LaLuO₃ and a bismuth borate.", "electronic_dielectric_constant": 3.94, "static_dielectric_constant": 15.3, "mean_born_charges_e": {"Al": 2.82, "In": 3.17, "O": -2.06, "Zn": 2.14}}, "run_times": ["r²SCAN+rVV10 relaxation, perturbation theory with a field and Allen–Feldman sums in our DFT code (101 atoms): 679 s on 16 vCPUs (AMD EPYC)."]}